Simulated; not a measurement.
{"formula": "Au6Zn2In", "space_group": "C2/m", "property": "optical response and colour of a metal", "method": {"name": "r²SCAN", "program": "dft", "known_error": "In our tests on 21 metals, its reflectance near 633 nm missed the measured one by 4 percentage points in the median, but by 19 to 28 in copper, TiN and AuAl₂, and in an earlier test by 38 in VN."}, "notes": ["The spectrum is that of independent particles, without local fields or spin–orbit coupling. The free electrons' damping isn't calculated, but taken as 0.1 eV. The transitions between bands are smeared by 0.1 eV, and their lifetimes, which would smooth peaks and dips, are left out.", "A reflectance is a flat surface's at normal incidence, and the colour is that of its mirror reflection in daylight. They and ε are means over polarisations. The film is free-standing and has that mean ε, and the sunlight is AM1.5G. The sphere is far smaller than the wavelength, and a value for a range is a mean over photon energy.", "r²SCAN puts the filled d bands of Au too high, so any transitions from them begin too low, in a true metal by some tenths of an eV.", "The lowest plasmon is taken as the first energy at which ε₁ rises through zero with an ε₂ under 2, or under 5 if that zero is sharp."], "values": {"unscreened_plasma_energy_of_free_electrons_eV": 7.06, "least_unscreened_plasma_energy_over_polarisations_eV": 6.68, "polarisation_of_plasmon_and_onset": "none, as they are those of the mean ε", "lowest_plasmon_eV": null, "interband_onset_eV": null, "reflectance_percent": {"450 nm": 73, "550 nm": 83, "633 nm": 84, "650 nm": 84}, "permittivity_at_633_nm": {"ε1": -24, "ε2": 12}, "interband_ε2": {"0.5 eV": 113, "0.75 eV": 55, "1 eV": 44, "1.25 eV": 37, "1.5 eV": 24, "2 eV": 10, "3 eV": 5.4, "5 eV": 4.1}, "plasmonic_quality_−ε1/ε2_at_633_nm": 2.0, "colour_CIELAB": {"L*": 93, "a*": -1, "b*": 7, "C*": 7}, "sunlight_absorbed_by_an_opaque_piece_percent": 18, "daylight_through_a_10_nm_film_percent": 30, "width_of_hyperbolic_range_eV": 0.0, "absorption_of_a_small_sphere_in_water_um2_per_um3": {"400 to 700 nm": 17, "700 to 1350 nm": 1.9}, "mean_interband_ε2_from_800_to_2500_nm": 49}, "structure": {"cell": {"a": 11.937, "b": 4.315, "c": 8.025, "beta": 123.52}, "sites": [["Au", "4i", 0.0746, 0, 0.4134], ["Au", "4i", 0.2729, 0, 0.3424], ["Au", "4i", 0.4242, 0, 0.1576], ["Zn", "4i", 0.201, 0, 0.8163], ["In", "2a", 0, 0, 0]], "relaxed_in": "r²SCAN", "starting_structure": "a calculated one from the Alexandria database"}, "ground_state": {"method": "r²SCAN", "program": "dft", "energy_above_hull_meV_per_atom": 81, "magnetic_order": "none"}, "notes_on_the_results": {"notes": ["The free electrons' plasma energy is 7.06 eV (7.3 along b, 7.2 at 22° from c and 6.7 at 56° from a). The mean ε₁ first rises through zero at 8.88 eV, but with an ε₂ of 2.2 that is too damped to count as a plasmon. With such a loss a zero counts only if its width is under a fifth of its energy, and this one's width is more than that energy. The mean ε has no plasmon up to 23 eV.", "The mean ε₂ of the transitions between bands is already over 1 at 0.3 eV, the lowest energy that is looked at, so no onset is given.", "At 633 nm, depending on the polarisation, the reflectance runs from 83 to 85%, a contrast of 2 points.", "The absorption of a small sphere of it in water has no strong, clear peak between 0.5 and 5 eV, but rises to 106 μm² per μm³ by 5 eV. The sphere's plasmon needs ε₁ near −3.5 and a small ε₂."]}, "run_times": {"this_property": ["r²SCAN single point with independent-particle optics (9 atoms, 400 k-points, 200-point k-mesh for the optics, 129 bands, k·p interpolation between the k-points): 97 s on 16 vCPUs (Intel Xeon)."]}}